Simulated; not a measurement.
{"formula": "Ba2CuF6", "space_group": "C2/m", "property": "magnetic ordering temperature, exchange couplings and magnons", "method": {"name": "r²SCAN+U (U = 3 eV on Cu) fit to collinear orders' energies, with a classical Monte Carlo", "program": "The DFT code and UppASD 6.0.2", "known_error": "Our tests had too few crystals with such spins to give its error."}, "notes": ["The couplings are from the energies of collinear orders, with the relaxed crystal held. 17 runs were made, in cells of up to 36 atoms. The k-meshes have 18 to 36 points.", "The Curie–Weiss temperature is much rougher than an ordering temperature, and can have the wrong sign where couplings compete.", "With the same couplings, quantum spins S would have mean-field and Curie–Weiss temperatures (S + 1)/S times as large as these classical ones.", "With a U the couplings and magnons may still be too strong. Classical spins order too low, which can hide that in the temperature.", "The remaining notes are on the crystal's structure and ground state.", "In our tests on five chlorides and bromides, the gap in r²SCAN with a U was up to 1.5 eV too narrow. We have tested no fluoride, whose gap may be several eV too narrow.", "r²SCAN+U can choose the wrong magnetic order, or give one to a crystal that really has none.", "With a U, an order of the d orbitals can distort a crystal far more than it really does."], "values": {"neel_temperature_K": null}, "structure": {"cell": {"a": 10.419, "b": 5.598, "c": 4.49, "beta": 91.04}, "sites": [["Ba", "4i", 0.3352, 0, 0.2672], ["Cu", "2a", 0, 0, 0], ["F", "4i", 0.1897, 0, 0.7614], ["F", "8j", 0.079, 0.2507, 0.2317]], "relaxed_in": "r²SCAN+U (U = 3 eV on Cu)", "starting_structure": "a calculated one from the Alexandria database"}, "ground_state": {"method": "r²SCAN+U", "program": "dft", "energy_above_hull_meV_per_atom": 18, "magnetic_order": "antiferromagnetic"}, "notes_on_the_results": {"notes": ["Without a U, this fit gave KCuF₃ five times its measured temperature, so with spins on Cu none of the figures below is given as a value.", "They are fitted to E = −Σ J e·e over pairs of unit vectors, so a positive J favours parallel spins. There are 7 couplings, out to 7.4 Å, which take in those of longer bonds. Of the couplings, 2 are too small to tell from none, and taken as none. The fit has no separate term for one bond within that reach, at 7.37 Å, so its coupling is either missing or taken in by others. The fit misses the energies by 0.00 meV per spin, where those energies span 0.61 meV per spin. The spins are Cu 1.0 μB, by the orders' net moments.", "The chief couplings in meV, each with the first atom's number of such neighbours and how their spins lie: Cu–Cu −0.29 (2 at 5.60 Å, opposed), +0.02 (4 at 5.91 Å, half opposed), 0.00 (2 at 7.18 Å, parallel), 0.00 (2 at 7.37 Å, parallel).", "All of one atom's couplings add up to: Cu +0.58 meV. In such a sum each counts as positive where it favours this order. In the model, parallel spins lie 0.54 meV per spin above this order, with the structure held.", "In the model this order is stable against every small turn, so no spiral, canting or other order lies lower.", "In a classical Monte Carlo (UppASD) it orders at 0.32 K, against 2.2 K in mean field. In two directions or three the order has next to no stiffness against a slow twist, since its couplings are weak there, or cancel. The Monte Carlo's figure then rests on what little holds the order together, and on the shape of the sample that was simulated, so it isn't given as a value. Whether and where the real crystal orders would also depend on quantum fluctuations and on the anisotropy, which is left out. The Curie–Weiss temperature is −2.0 K for these classical spins.", "Magnons, by UppASD's linear spin-wave theory without anisotropy: their band is 1.2 meV wide, and long waves travel at 0.95 km/s in the fastest direction and 0.02 in the slowest.", "The remaining notes are on the crystal's structure and ground state.", "The crystal's relaxation began in space group P-3m1 with 9 atoms in the primitive cell, and didn't keep that symmetry.", "The crystal lies 18 meV per atom above another structure of this formula, a measured one (COD 7221242) in space group Cmce."]}, "run_times": {"this_property": ["r²SCAN+U single point, 17 runs (spin-polarised): from 9 s (18 atoms, 36 k-points) to 40 s (36 atoms, 24 k-points) on 16 vCPUs, summing to 7.1 min.", "UppASD, classical Heisenberg Monte Carlo temperature scan with the model's ground state and spin waves (2 spins and 10 couplings per cell, supercells of some thousands of spins): 16 s on 16 vCPUs (Intel Xeon).", "Together these used 2.0 vCPU-hours."]}}